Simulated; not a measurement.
{"formula": "KCu2Se2", "space_group": "I4/mmm", "property": "plasma frequency and Fermi velocity", "method": {"name": "r²SCAN", "program": "The DFT code and BoltzTraP2 26.3.1", "known_error": "In our tests on 28 metals, its plasma frequencies missed the measured ones by 13% in the median and were mostly too high, most of all in the magnets Fe and FeSn, at 1.7 and 2.6 times the measured."}, "notes": ["BoltzTraP2 interpolated the bands from 525 irreducible k-points. The sums over the Fermi surface are at 300 K, without spin–orbit coupling. The plasma frequency is Drude's, unscreened. All electrons are taken to have one mean free path λ, which isn't calculated. Correlations that make electrons heavier are left out."], "structure": {"cell": {"a": 3.916, "c": 13.97}, "sites": [["K", "2a", 0, 0, 0], ["Cu", "4d", 0, 0.5, 0.25], ["Se", "4e", 0, 0, 0.3555]], "relaxed_in": "r²SCAN", "starting_structure": "a measured one from the Crystallography Open Database"}, "values": {"plasma_frequency_eV": 2.64, "rms_fermi_velocity_1e5_m_per_s": 3.33, "resistivity_times_mean_free_path_1e-16_ohm_m2": 24.4, "lowest_plasma_frequency_eV": 1.21, "highest_plasma_frequency_eV": 3.12, "resistivity_times_mean_free_path_along_best_axis_1e-16_ohm_m2": 17.7, "resistivity_times_mean_free_path_along_worst_axis_1e-16_ohm_m2": 102}, "ground_state": {"method": "r²SCAN", "program": "dft", "energy_above_hull_meV_per_atom": 0, "magnetic_order": "none"}, "notes_on_the_results": {"notes": ["The plasma frequency is 3.12 eV in the ab plane and 1.21 along c, with a root mean square of 2.64.", "The resistivity times λ is 17.7 × 10⁻¹⁶ Ω m² in the ab plane and 102 along c, with a harmonic mean of 24.4.", "The remaining notes are on the crystal's structure and ground state.", "The crystal's relaxation began in space group Fmmm with 5 atoms in the primitive cell, and ended within 0.03 Å of the higher symmetry of space group I4/mmm."]}, "run_times": {"this_property": ["r²SCAN single point with band energies, 4 runs (5 atoms, 400 k-points): from 9 s (bands at 87 k-points) to 20 s (bands at 320 k-points) on 4 vCPUs, summing to 59 s.", "r²SCAN single point with band energies (5 atoms, 400 k-points, bands at 525 k-points): 9 s on 16 vCPUs (AMD EPYC).", "BoltzTraP2, band interpolation and Boltzmann transport, 3 runs (5 atoms, 3 bands): from 2 s (87 irreducible k-points) to 4 s (525 irreducible k-points) on 4 vCPUs (Intel Xeon), summing to 9 s.", "Together these used 6.9 vCPU-minutes."]}}